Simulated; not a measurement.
{"material": "GaN with Ca on 8.33% of the cation sites and Ta on 4.17% of the cation sites, stress-free", "wanted": "its permittivity, stiffness and piezoelectric constants", "series": ["GaN with 4 X on cation sites and 2 Ta on cation sites, in a cell of 48 formula units, stress-free: the element X changes", "GaN with 4 Ca on cation sites and 2 X on cation sites, in a cell of 48 formula units, stress-free: the element X changes", "GaN with 2n Ca on cation sites and n Ta on cation sites, in a cell of 48 formula units, stress-free: the number n changes"], "method": "Plane-wave PAW DFT in our DFT code, at 0 K, in a neutral periodic cell of 48 formula units, Ga42Ca4Ta2N48, with a smooth cutoff centred at 570 eV (510 in HSE06). Structures were searched with the learned potential PET-MAD, and relaxed on the forces of r²SCAN+rVV10. The cations are in one fixed quasi-random arrangement. The cell's a and c are relaxed, and it keeps its hexagonal shape. Values in r²SCAN, PBEsol, LDA and HSE06 are each relaxed again in that functional, on its own lattice. Gaps are between the last filled and the first empty level on four k-points that include Γ, after a search for lower electronic states. Optical permittivities and Born charges are by perturbation theory, on k-points that our DFT code refines. The ions' harmonic response, the stiffness and the Berry phases are by finite differences on a shifted 2×2×2 k-mesh, and in HSE06 on those four points.", "definitions": "Permittivities are relative and at fixed strain, stiffnesses are at fixed field, and piezoelectric constants are the proper ones. All are those of one domain, with no part from moving walls, hopping defects or a change of phase. Axis 3 is c, from a cation to the anion that it bonds along c, and the tensors are averaged about it. d33f = e33/C33 and e31f = e31 − e33·C13/C33 are a clamped film's, kt² = e33²/(e33² + ε₀·ε33·C33), and the sound speed is the longitudinal one at open circuit. The effective polar frequency is that at which one vibration with all the Born charges' strength would give the ions' part of the permittivity. The shifts are means along axis 3, for a field or a strain along it, and linearity is tested only there. Coordinations are Hoppe's effective ones.", "known_errors": ["Mean errors of r²SCAN+rVV10 against measurements at room temperature, with marks that were set beforehand: undoped wurtzites' stiffness, 5% on 15 values (mark 10%); undoped wurtzites' piezoelectric constants, 17% on 6 values (mark 20%); undoped wurtzites' static permittivity, 8% on 5 values (mark 15%); d33 in wurtzite alloys other than AlScN, 57% on 4 values (mark 30%), which misses; their gain in d33, 37% on 6 changes with doping (mark 50%); wurtzites' optical permittivity, 12% on 11 values (mark 10%) and 37% on 5 changes with doping (mark 50%), which misses.", "For GaN alone, the sizes were off by these amounts: static permittivity +0 to +1% (2 values); stiffness −2 to +5% (5 values); optical permittivity +1% (1 value).", "Most alloys' measured values are films' or resonators', and laboratories differ by up to about half, so that error may not all be the method's. Strained films, GaN's piezoelectric constants and hosts other than AlN, GaN and ZnO weren't checked against measurements.", "Against denser k-meshes, in three alloys, the semilocal permittivities, stiffnesses and e33 moved by 0.2% at most, and the shears' e by under 2%.", "In 8 polar cells VASP, along our DFT code's patterns of shifts, differed on average by 12.6% in the ions' part of ε33, 1.2% in e33 and 0.3% in C33.", "In 12 nitride alloys, the standard deviation between two or three quasi-random arrangements was 0 to 8% in e33, 1 to 12% in d33f and 0 to 5% in ε33."], "phases": {"wurtzite": {"static_permittivity_33": {"r²SCAN+rVV10": 11.36, "r²SCAN": 11.45, "PBEsol": 12.08, "LDA": 11.62, "HSE06": 11.07}, "static_permittivity_11": {"r²SCAN+rVV10": 10.21, "r²SCAN": 10.29, "PBEsol": 10.84, "LDA": 10.45, "HSE06": 9.9}, "optical_permittivity_33": {"r²SCAN+rVV10": 5.75, "r²SCAN": 5.74, "PBEsol": 6.29, "LDA": 6.11, "HSE06": 5.37}, "optical_permittivity_11": {"r²SCAN+rVV10": 5.59, "r²SCAN": 5.58, "PBEsol": 6.1, "LDA": 5.93, "HSE06": 5.23}, "e33_C_per_m2": {"r²SCAN+rVV10": 1.01, "r²SCAN": 0.93, "PBEsol": 0.97, "LDA": 1.04, "HSE06": 0.96}, "e31_C_per_m2": {"r²SCAN+rVV10": -0.44, "r²SCAN": -0.4, "PBEsol": -0.42, "LDA": -0.47, "HSE06": -0.4}, "e15_C_per_m2": {"r²SCAN+rVV10": -0.3, "r²SCAN": -0.27, "PBEsol": -0.29, "LDA": -0.32, "HSE06": -0.28}, "d33_pm_per_V": {"r²SCAN+rVV10": 4.8, "r²SCAN": 4.4, "PBEsol": 4.8, "LDA": 5.0, "HSE06": 4.4}, "d31_pm_per_V": {"r²SCAN+rVV10": -2.2, "r²SCAN": -2.0, "PBEsol": -2.2, "LDA": -2.3, "HSE06": -2.0}, "d15_pm_per_V": {"r²SCAN+rVV10": -3.7, "r²SCAN": -3.3, "PBEsol": -3.7, "LDA": -3.9, "HSE06": -3.2}, "d33f_pm_per_V": {"r²SCAN+rVV10": 3.21, "r²SCAN": 3.01, "PBEsol": 3.27, "LDA": 3.31, "HSE06": 3.07}, "e31f_C_per_m2": {"r²SCAN+rVV10": -0.79, "r²SCAN": -0.72, "PBEsol": -0.76, "LDA": -0.84, "HSE06": -0.73}, "thickness_coupling_kt2_percent": {"r²SCAN+rVV10": 3.1, "r²SCAN": 2.7, "PBEsol": 2.9, "LDA": 3.2, "HSE06": 2.9}, "C33_GPa": {"r²SCAN+rVV10": 313, "r²SCAN": 310, "PBEsol": 296, "LDA": 315, "HSE06": 314}, "C11_GPa": {"r²SCAN+rVV10": 308, "r²SCAN": 305, "PBEsol": 291, "LDA": 310, "HSE06": 312}, "C12_GPa": {"r²SCAN+rVV10": 130, "r²SCAN": 126, "PBEsol": 123, "LDA": 133, "HSE06": 127}, "C13_GPa": {"r²SCAN+rVV10": 110, "r²SCAN": 106, "PBEsol": 104, "LDA": 113, "HSE06": 107}, "C44_GPa": {"r²SCAN+rVV10": 82, "r²SCAN": 83, "PBEsol": 77, "LDA": 81, "HSE06": 86}, "sound_speed_along_c_km_per_s": {"r²SCAN+rVV10": 7.33, "r²SCAN": 7.31, "PBEsol": 7.13, "LDA": 7.27, "HSE06": 7.35}, "gap_eV": {"r²SCAN+rVV10": 1.91, "r²SCAN": 1.91, "PBEsol": 1.48, "LDA": 1.67, "HSE06": 2.8}, "lattice_constants_A": {"r²SCAN+rVV10": [3.24, 5.221], "r²SCAN": [3.247, 5.233], "PBEsol": [3.244, 5.23], "LDA": [3.213, 5.183], "HSE06": [3.248, 5.227]}, "what_explains_them_in_r²SCAN+rVV10": {"c_over_a": 1.611, "mean_u": 0.3791, "least_and_most_buckling_of_a_column_A": [0.47, 0.7], "volume_per_cation_site_A3": 23.73, "density_g_per_cm3": 6.01, "by_element": {"Ga": {"coordination": 3.9, "bond_A": 1.951, "bader_charge_e": 1.65, "born_charge_11_33_e": [2.67, 2.79], "shift_against_N_pm_per_MV_per_cm": 0.25, "shift_against_N_pm_per_percent_of_strain": 0.74}, "Ca": {"coordination": 4.0, "bond_A": 2.251, "bader_charge_e": 1.45, "born_charge_11_33_e": [2.21, 2.33], "shift_against_N_pm_per_MV_per_cm": 0.38, "shift_against_N_pm_per_percent_of_strain": 3.52}, "Ta": {"coordination": 3.9, "bond_A": 1.941, "bader_charge_e": 2.49, "born_charge_11_33_e": [3.58, 4.11], "shift_against_N_pm_per_MV_per_cm": 0.22, "shift_against_N_pm_per_percent_of_strain": 1.44}, "N": {"coordination": 3.8, "bond_A": 1.958, "bader_charge_e": -1.67, "born_charge_11_33_e": [-2.67, -2.81]}}, "largest_shear_stress_that_the_held_shape_leaves_GPa": 0.3, "effective_polar_frequency_11_33_per_cm": [529, 503], "ions'_part_of_the_permittivity_33": {"linear": 5.61, "between fields of ±1 MV/cm": 5.61}, "with_the_ions_clamped": {"e33_C_per_m2": -0.86, "C33_GPa": 414}, "ions'_part_of_e33_C_per_m2": {"linear": 1.86, "between strains of ±0.5%": 1.86}}, "second_code": {"method": "VASP 6.6.1, in r²SCAN+rVV10 at 600 eV on a shifted 2×2×2 k-mesh, from its own forces, stresses and Berry phases at our DFT code's structure, with the ions free only along our DFT code's patterns of shifts", "no_result": "VASP's electrons didn't converge."}}}, "changes": {"from": "GaN, stress-free", "the wurtzite phase's static permittivity along c": {"r²SCAN+rVV10": 0.82, "r²SCAN": 0.82, "PBEsol": 0.89, "LDA": 0.92, "HSE06": 0.79, "methods_agree_on_the_sign": "yes"}, "the wurtzite phase's e33, in C/m²": {"r²SCAN+rVV10": 0.22, "r²SCAN": 0.2, "PBEsol": 0.22, "LDA": 0.23, "HSE06": 0.19, "methods_agree_on_the_sign": "yes"}, "the wurtzite phase's d33 with its plane clamped, in pm/V": {"r²SCAN+rVV10": 1.25, "r²SCAN": 1.19, "PBEsol": 1.31, "LDA": 1.33, "HSE06": 1.15, "methods_agree_on_the_sign": "yes"}, "the wurtzite phase's thickness coupling kt², in %": {"r²SCAN+rVV10": 1.5, "r²SCAN": 1.3, "PBEsol": 1.4, "LDA": 1.5, "HSE06": 1.3, "methods_agree_on_the_sign": "yes"}, "the wurtzite phase's C33, in GPa": {"r²SCAN+rVV10": -91, "r²SCAN": -89, "PBEsol": -86, "LDA": -94, "HSE06": -87, "methods_agree_on_the_sign": "yes"}}, "r²SCAN+rVV10_structure_of_the_wurtzite_phase": {"cell_A": [[9.72, 0.0, 0.0], [0.0, 11.223, 0.0], [0.0, 0.0, 10.442]], "fractional_positions": {"Ga": "0.9992 0.0024 0.0013; 0.1656 0.2486 0.9990; 0.0006 0.1616 0.2497; 0.1599 0.4143 0.2485; 0.9970 0.9992 0.4995; 0.1608 0.2520 0.4957; 0.0005 0.1672 0.7487; 0.1591 0.4135 0.7552; 0.0025 0.5022 0.9983; 0.1598 0.7536 0.0045; 0.0085 0.6658 0.2522; 0.1651 0.9175 0.2510; 0.9945 0.4965 0.5054; 0.1605 0.7549 0.4945; 0.9949 0.6644 0.7497; 0.1617 0.9221 0.7570; 0.3327 0.0020 0.0013; 0.5021 0.2487 0.0030; 0.3319 0.1741 0.2474; 0.5016 0.4108 0.2531; 0.5067 0.2446 0.4937; 0.3333 0.1606 0.7519; 0.3326 0.4946 0.0124; 0.5021 0.7539 0.9983; 0.3277 0.6700 0.2525; 0.5009 0.9225 0.2504; 0.5011 0.7560 0.4974; 0.5019 0.9226 0.7545; 0.6685 0.0011 0.0002; 0.8333 0.2436 0.9972; 0.6700 0.1597 0.2494; 0.6737 0.9975 0.4999; 0.8339 0.2478 0.5032; 0.6665 0.1597 0.7473; 0.8344 0.4159 0.7506; 0.6644 0.5008 0.9950; 0.8360 0.7529 0.9958; 0.8364 0.9222 0.2517; 0.6757 0.4946 0.5078; 0.8392 0.7525 0.5011; 0.6749 0.6691 0.7503; 0.8364 0.9179 0.7510", "Ca": "0.3355 0.0067 0.4957; 0.4971 0.4073 0.7453; 0.3293 0.4948 0.4825; 0.8365 0.4101 0.2478", "Ta": "0.3282 0.6753 0.7525; 0.6647 0.6741 0.2497", "N": "0.0018 0.9965 0.1870; 0.1628 0.2492 0.1842; 0.9975 0.1622 0.4392; 0.1348 0.4071 0.4287; 0.9996 0.0013 0.6894; 0.1683 0.2503 0.6884; 0.0020 0.1655 0.9352; 0.1682 0.4159 0.9414; 0.0196 0.5137 0.1777; 0.1678 0.7533 0.1882; 0.9982 0.6631 0.4407; 0.1447 0.9108 0.4323; 0.0006 0.4999 0.6955; 0.1594 0.7544 0.6905; 0.9993 0.6693 0.9365; 0.1644 0.9169 0.9446; 0.3333 0.0025 0.1928; 0.5058 0.2470 0.1890; 0.3315 0.1964 0.4267; 0.5294 0.4067 0.4354; 0.3301 0.9932 0.7121; 0.4995 0.2189 0.6763; 0.3341 0.1681 0.9418; 0.4984 0.4170 0.9608; 0.3338 0.4998 0.2029; 0.4957 0.7532 0.1864; 0.3328 0.6911 0.4355; 0.5259 0.9092 0.4305; 0.3083 0.5194 0.7019; 0.5030 0.7501 0.6891; 0.3316 0.6675 0.9429; 0.5012 0.9172 0.9428; 0.6675 0.9943 0.1860; 0.8344 0.2228 0.1783; 0.6733 0.1598 0.4368; 0.8346 0.4127 0.4617; 0.6706 0.9931 0.6893; 0.8322 0.2474 0.6933; 0.6649 0.1646 0.9354; 0.8330 0.4160 0.9444; 0.6485 0.5189 0.1845; 0.8359 0.7507 0.1881; 0.6693 0.6644 0.4371; 0.8354 0.9141 0.4382; 0.6838 0.5118 0.6908; 0.8366 0.7536 0.6883; 0.6675 0.6704 0.9399; 0.8345 0.9176 0.9392"}}, "run_times": ["one phase's search with PET-MAD, and its r²SCAN+rVV10 relaxations in our DFT code, 2 runs (96 atoms): 149 to 163 s each on 8 vCPUs (AMD EPYC).", "r²SCAN+rVV10 relaxations and responses to fields and strains, for 1 phase, in our DFT code (96 atoms): 123 s on one H200.", "the phases relaxed again in r²SCAN, in our DFT code, with steps from PET-MAD (96 atoms): 33 s on 8 vCPUs (AMD EPYC).", "r²SCAN relaxations and responses to fields and strains, for 1 phase, in our DFT code (96 atoms): 89 s on one H200.", "the phases relaxed again in PBEsol, in our DFT code, with steps from PET-MAD (96 atoms): 30 s on 8 vCPUs (AMD EPYC).", "PBEsol relaxations and responses to fields and strains, for 1 phase, in our DFT code (96 atoms): 73 s on one H200.", "the phases relaxed again in LDA, in our DFT code, with steps from PET-MAD (96 atoms): 66 s on 8 vCPUs (AMD EPYC).", "LDA relaxations and responses to fields and strains, for 1 phase, in our DFT code (96 atoms): 68 s on one H200.", "HSE06 relaxations and responses to fields and strains, for 1 phase, in our DFT code (96 atoms): 236 s on one H200."]}